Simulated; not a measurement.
{"formula": "Cu2InGaTe4", "space_group": "I-4", "property": "effective masses", "method": {"name": "r²SCAN+rVV10 without spin–orbit coupling or phonons, as the bare bands' conductivity masses, averaged over each edge's carriers at 300 K", "program": "The DFT code and BoltzTraP2 26.3.1", "known_error": "In our tests against HSE06 with spin–orbit coupling, r²SCAN's mean masses were 8% off for the electrons of 12 semiconductors and 13% off for the holes of nine, which were mostly too light."}, "notes": ["A carrier's mass is the harmonic mean over directions.", "The distance to the next band is the least at one k-point, among the states within 0.1 eV of the edge.", "Spin–orbit coupling on its heavy atoms can change the masses markedly.", "Spin–orbit coupling splits a degenerate valence top, and can make the holes' density-of-states mass lighter.", "The remaining notes are on the crystal's structure and ground state.", "r²SCAN+rVV10 puts Cu's and Ag's filled d levels too high, so such a compound's gap is typically 0.6 to 1.1 eV too narrow, and can close.", "With spin–orbit coupling a gap in r²SCAN+rVV10 is usually too narrow, so it needn't be nearer the real one than the gap without."], "values": {"electron_mass_mₑ": 0.08, "electron_masses_by_direction_mₑ": {"in the ab plane": 0.076, "along c": 0.089}, "electron_density_of_states_mass_mₑ": 0.072, "effective_density_of_conduction_states_at_300_K_per_cm3": 4.9e+17, "conduction_bottom_at": "Γ", "distance_to_the_next_conduction_band_eV": 0.68, "hole_mass_mₑ": 0.47, "hole_density_of_states_mass_mₑ": 1.3, "effective_density_of_valence_states_at_300_K_per_cm3": 3.6e+19, "valence_top_at": "Γ", "distance_to_the_next_valence_band_eV": 0.0}, "structure": {"cell": {"a": 6.096, "c": 12.202}, "sites": [["Cu", "2a", 0, 0, 0], ["Cu", "2c", 0, 0.5, 0.25], ["In", "2b", 0, 0, 0.5], ["Ga", "2d", 0, 0.5, 0.75], ["Te", "8g", 0.2273, 0.2377, 0.1299]], "relaxed_in": "r²SCAN+rVV10", "starting_structure": "a calculated one from the Materials Project"}, "ground_state": {"method": "r²SCAN+rVV10", "program": "dft", "energy_above_hull_meV_per_atom": 4, "magnetic_order": "none"}, "notes_on_the_results": {"notes": ["Two bands meet at the valence top."]}, "run_times": {"this_property": ["r²SCAN+rVV10 single point with band energies (8 atoms, 5×5×5 k-mesh, bands at 39 k-points): 21 s on 4 vCPUs (AMD EPYC).", "r²SCAN+rVV10 single point with band energies, 5 runs (8 atoms, 5×5×5 k-mesh): from 16 s (bands at 263 k-points) to 21 s (bands at 187 k-points) on 16 vCPUs (AMD EPYC), summing to 89 s.", "BoltzTraP2, band interpolation and Boltzmann transport (8 atoms, 5 bands, 719 irreducible k-points): 29 s on 4 vCPUs (AMD EPYC).", "Together these used 27 vCPU-minutes."]}}